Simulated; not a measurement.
{"formula": "Cr2NiB2", "space_group": "Immm", "property": "vacancy", "of": {"defect": "Ni vacancy", "charge": 0}, "method": {"name": "r²SCAN supercell, relaxed in a fixed cell", "program": "dft", "known_error": "In 25 pure metals the vacancy's energy was 0.3 eV from the measured one on average and up to 1.1 eV off, and five vacancies other than O's in compounds with a gap were 0.2 to 1.1 eV too low; no alloy or metallic compound was checked, and of magnetic compounds only two oxides, whose O vacancies were 0.3 and 0.9 eV too high."}, "notes": ["It is in an antiferromagnetic supercell of 95 atoms that repeats every 10.0 Å.", "In the compound the chemical potential of Ni is at most its element's, and wherever it is lower, the vacancy costs less by as much.", "Only the neutral defect was calculated, though in a crystal with a gap a charged one may cost less.", "The remaining notes are on the crystal's structure and ground state.", "r²SCAN puts the magnetic metals Cr, Fe and Co too low in energy beside many of their compounds, so one that has been made can seem unstable, most of all where that element is among its competing phases.", "r²SCAN can choose the wrong magnetic order, or give one to a crystal that really has none."], "caution": "The crystal's structure or ground state is in some doubt; see the notes after the results.", "structure": {"cell": {"a": 2.968, "b": 4.452, "c": 6.874}, "sites": [["Cr", "4i", 0, 0, 0.2989], ["Ni", "2b", 0, 0.5, 0.5], ["B", "4g", 0, 0.3065, 0]], "relaxed_in": "r²SCAN", "starting_structure": "a guess, made by putting other elements into another crystal's structure, and relaxing or resizing it with learned potentials"}, "values": {"formation_energy_with_its_atom_put_in_its_element_eV": 2.04, "the_same_with_no_atom_moved_eV": 2.22, "element_as": "ferromagnetic fcc Ni (space group Fm-3m)", "change_of_net_moment_muB": 0.0}, "ground_state": {"method": "r²SCAN", "program": "dft", "energy_above_hull_meV_per_atom": 7, "magnetic_order": "antiferromagnetic"}, "notes_on_the_results": {"notes": ["Relaxing moves the nearest atoms: 4 B by 0.04 Å inwards.", "The crystal's gap in r²SCAN is 0.29 eV, and the vacancy leaves no level deep in it, and no free electrons or holes.", "A learned potential (PET-OMat) gave DFT its first guess, and found no other low minimum by pushing the atoms around this vacancy.", "The remaining notes are on the crystal's structure and ground state.", "Calculated moments can open a gap as narrow as this crystal's in one that is really a metal, as r²SCAN's do in TaSe₂, though a real gap may also be wider."]}, "run_times": {"this_property": ["The learned potential PET-OMat, relaxations of a supercell with a vacancy (94 atoms, 1 defect position): 63 s on 16 vCPUs (AMD EPYC).", "r²SCAN relaxation in a fixed cell, 2 runs (12 k-points, spin-polarised): 2.3 min (94 atoms, 5 steps) and 2.6 min (95 atoms, 4 steps) on 16 vCPUs (Intel Xeon).", "r²SCAN single point, 3 runs (spin-polarised): from 17 s (5 atoms, 912 k-points) to 2.6 min (94 atoms, 48 k-points) on 16 vCPUs, summing to 3.9 min.", "r²SCAN single point (5 atoms, 228 k-points, spin-polarised): 19 s on 4 vCPUs (Intel Xeon).", "Together these used 2.6 vCPU-hours.", "Its runs, timed or not, include those on the perfect crystal, but not any shared ones behind its element's energy."]}}